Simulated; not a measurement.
{"subject": "A step of wet etching: the Nb–O bond of NbO(OH)₂–ONbO(OH)₂, attacked in water by HF, with 3 further water molecules", "context": "The cluster is a free molecule that stands for one site of Nb₂O₅, with no lattice to hold it. A metal starts with at most four neighbours here, fewer than it has in many solids, and so may react far more easily than its film. Its levels include its uptake of water, which is taken to be fast, so they aren't like for like with a nonmetal's. It can take up only the case's own few waters, which it shares with any second metal, so it may still have too few. The etchant is met in dilute HF. Clusters and etchants are crossed systematically, so this needn't be a workable etch, and one step's rate isn't a film's etch rate.", "cluster_smiles": "[O]=[Nb]([OH])([OH])[O:2][Nb:1](=[O])([OH])[OH]", "etchant_smiles": "[FH:3]", "numbered_atoms": "1 is the centre, 2 leaves it, and 3 or an atom like it attacks. Protons on N, O, S and halogens are free to move, so the names are of the starting forms.", "total_charge": 0, "method": {"search": "A learned potential (OrbMol-v2), with a correction for the solvent that we fitted to DFT, searched at random for the complexes, intermediates and saddles, with protons passing directly or by way of the other molecules. It kept only paths on which the named etchant breaks the named bond, though a water may bind the centre too, and which leave the cluster's other bonds whole. So an attack by another of the molecules, on another bond or on a capping group may be faster. It also left out structures with a further bridge to a metal, which can be much lower. Most of that search ran on a quicker network that we taught to copy the potential, which then refined the lowest. A second search tried more of the waters on each metal, and other ways of sharing them and their protons, at the minima and saddles of the likelier paths, and a third did so again at those that then seemed to decide the barrier. DFT converged those that seemed clearly lower, and ωB97M-V chose among them. B3LYP-D4 binds each of a metal's ligands about 10 kJ/mol more weakly than ωB97M-V. That, and its liking for H₃O⁺, were then allowed for in choosing those forms, the paths and the side wells. All structures are closed shells, so no path by way of radicals, or of the solid's own electrons and holes, was searched.", "structures_and_vibrations": "B3LYP-D4 in PySCF, in a C-PCM continuum of water with SMD's radii (but at least 2 Å for metals), then converged the lowest candidates, followed each saddle downhill to both its ends by relaxations in short steps, and gave the vibrations, by differences of its forces. Its basis is def2-SVP on H to F, and def2-TZVP on heavier atoms without the main groups' f functions, with diffuse functions on N, chalcogens and halogens. Every structure, vibration and energy here is from DFT or beyond. ", "energies": "Final energies are single points by PySCF, in the def2-TZVPD basis with density fitting, in SMD's continuum of water at 25 °C, with SMD18's radii for Br and I and at least 2 Å for each metal. Elements past Kr have def2's scalar-relativistic core potentials, and there is no other relativity, no spin–orbit coupling and no counterpoise correction. The second continuum is C-PCM, with 1.2 times the van der Waals radii (1.32 Å for H, and at least 2.4 Å for metals) and no surface tensions. The values in a vacuum are on the same structures. There most ions with two or more negative charges don't bind their last electrons, which only the basis holds in. CCSD(T) is a composite estimate of its basis limit in a vacuum, with ωB97M-V's solvation energy added: Hartree–Fock in quadruple zeta, MP2's correlation extrapolated from triple and quadruple zeta (both by PySCF), and Psi4's DLPNO-CCSD(T) less its local MP2 in triple zeta, with its normal cut-offs, but for a tight one on pairs and looser ones on triples. The bases are jun-cc-pV(n+d)Z for H, B to F and Al to Cl, cc-pwCVnZ for the d block, and aug-cc-pwCVnZ less its highest diffuse shell for the heavier p block, with core potentials from Cu on. The d block's outer cores and the heavier p block's d shells are correlated, and other cores are frozen. On 14 small reactions of ours, the local approximation was 0.014 eV (0.6% of their mean size) from canonical CCSD(T) on average, and at most 0.04 eV (3%), and bound every complex a little too weakly.", "charges_and_bond_orders": "Charges, Wiberg's bond orders (both in intrinsic atomic orbitals) and frontier levels are ωB97M-V's in SMD. Atoms are numbered by their lines in that point's own structure, and angles are in degrees.", "free_energies": "A free energy adds to each method's energy the zero-point and thermal terms of a rigid rotor and harmonic oscillator, with Grimme's free-rotor entropy for soft modes, at 1 mol/L. Each state is the lowest arrangement that was found for it, with no symmetry number or entropy of conformers, so values are for one bond. Changes of conformer and of hydrogen bonds, the moves of protons away from an intermediate's centre or within the reactants' and products' complexes, and a metal's uptake of water are all taken to be fast.", "barriers_and_rates": "The barrier is the largest rise in free energy along the path, from the separate reactants, their complex, or any intermediate that is reached before that rise's top. B3LYP-D4, with estimated thermal terms, judges which minima off the path are so reached. But where such a minimum seemed deep enough to raise the barrier, and its way in lay within about 30 kJ/mol of that top, ωB97M-V at 25 °C settles it for all methods. Every method's barrier is along the path that is lowest by ωB97M-V, which needn't be its own lowest. Rates are Eyring's, with no tunnelling or recrossing. The continuum is that of pure water at 25 °C at every temperature, which is a rough stand-in for a hot or concentrated bath, and its own entropy is counted in the energy. Bringing molecules together costs a gas's entropy here, so a barrier from the separate reactants probably grows too fast with temperature, by roughly 15 kJ/mol in 100 K, and these rates give no reliable activation energy."}, "known_errors": "These calculations missed their check against measurements, in every method. On 31 measured rates of molecules in water, ωB97M-V's barriers are 13 kJ/mol (17%) off on average, which is over a hundredfold in rate. It orders 49 of 53 clearly different pairs of molecules' rates rightly, but its differences are about as far off as the measured ones are large. Against 19 etch rates of Si, Ge and their compounds, each taken as one site's barrier, it's 27 kJ/mol (30%) off, and orders only 16 of 21 clear pairs rightly, so it doesn't predict selectivities. Its 22 activation energies are 30 kJ/mol (51%) too low on average. No molecule tested an oxidation, fluoride's attack on Si, or any bond of Si or Ge but Si–O, and nothing tested HfO₂, ZrO₂, a low-k film or any III–V compound but AlN. For metals, ωB97M-V's barriers are 15 kJ/mol (29%) too low on average for eight exchanges on dissolved Al and Ga. Against nine etch rates of metals' oxides they are 44 (54%) too low, and order only 8 of 14 clear pairs rightly. In our own tests, three new searches in place of the one, with an earlier and less thorough way of following them up, moved 102 barriers by 4 kJ/mol (6%) on average, 13 of them by over 10, and by at most 26. Converging and vibrating the structures again in a triple-zeta basis on every atom moved 21 smaller cases' barriers by 1.2 kJ/mol (1.4%) on average, and by at most 4. The forces leave out the grid's response. Adding it, on a finer grid, moved 34 structures' free energies by 0.3 kJ/mol on average (0.4% of a typical barrier), and by at most 3.", "separate_reactants": {"about": "The zero of every level is the cluster alone at 1 mol/L, and the etchant together with its waters at 1 mol/L, each in the continuum. Its metal has taken up no more water there, so the other levels include any that it then binds.", "cluster": {"centre": "Nb6", "centre's_charge": 1.92, "centre's_neighbours": [{"atoms": "Nb6–O5", "group": "O(Nb), which leaves", "length_ang": 1.918, "bond_order": 0.84, "charge": -0.82, "hydrogen_bonds_accepted": 0}, {"atoms": "Nb6–O7", "group": "O", "length_ang": 1.73, "bond_order": 1.8, "charge": -0.72, "hydrogen_bonds_accepted": 0, "angle_from_the_leaving_atom": 108}, {"atoms": "Nb6–O8", "group": "OH", "length_ang": 1.916, "bond_order": 0.9, "charge": -0.81, "hydrogen_bonds_accepted": 0, "angle_from_the_leaving_atom": 110}, {"atoms": "Nb6–O9", "group": "OH", "length_ang": 1.917, "bond_order": 0.9, "charge": -0.81, "hydrogen_bonds_accepted": 0, "angle_from_the_leaving_atom": 110}], "highest_filled_eV": -11.286, "lowest_empty_eV": 0.544}, "etchant_with_its_waters": {"molecules": "HF + 3 H₂O", "highest_filled_eV": -11.694}}, "mechanism": "binding first: the metal takes a new group, beside its waters or in place of one, and the bond breaks afterwards", "lowest_path_found": [{"point": "the reactants' complex", "molecules": "Nb₂H₁₀O₁₀ + HF", "free_energy_at_25_C_kJ_per_mol": {"ωB97M-V": -26.4, "PBE0-D3(BJ)": -10.2, "r²SCAN-D4": -28.2, "LC-ωPBE-D3(BJ)": -22.8, "ωB97M-V in C-PCM": -47.2}, "energy_without_thermal_terms_by_ωB97M-V_kJ_per_mol": -98.0, "centre": "Nb6", "centre's_charge": 1.82, "centre's_neighbours": [{"atoms": "Nb6–O5", "group": "O(Nb), which leaves", "length_ang": 1.991, "bond_order": 0.67, "charge": -0.81, "hydrogen_bonds_accepted": 0}, {"atoms": "Nb6–O7", "group": "OH₂", "length_ang": 2.239, "bond_order": 0.31, "charge": -0.72, "hydrogen_bonds_accepted": 0, "angle_from_the_leaving_atom": 79}, {"atoms": "Nb6–O8", "group": "OH", "length_ang": 1.959, "bond_order": 0.83, "charge": -0.83, "hydrogen_bonds_accepted": 0, "angle_from_the_leaving_atom": 154}, {"atoms": "Nb6–O9", "group": "OH", "length_ang": 1.986, "bond_order": 0.72, "charge": -0.82, "hydrogen_bonds_accepted": 1, "angle_from_the_leaving_atom": 91}, {"atoms": "Nb6–O12", "group": "OH₂", "length_ang": 2.466, "bond_order": 0.17, "charge": -0.76, "hydrogen_bonds_accepted": 0, "angle_from_the_leaving_atom": 82}, {"atoms": "Nb6–O13", "group": "O", "length_ang": 1.735, "bond_order": 1.83, "charge": -0.69, "hydrogen_bonds_accepted": 0, "angle_from_the_leaving_atom": 102}]}, {"point": "saddle 1", "what": "Between the two ends of its descents, Nb6–F10 forms and H20 moves from F10 to O3.", "unstable_mode_per_cm": "145i", "that_mode_mostly_changes": ["Nb6–F10"], "free_energy_at_25_C_kJ_per_mol": {"ωB97M-V": -15.5, "PBE0-D3(BJ)": 0.2, "r²SCAN-D4": -16.5, "LC-ωPBE-D3(BJ)": -9.6, "ωB97M-V in C-PCM": -37.5}, "energy_without_thermal_terms_by_ωB97M-V_kJ_per_mol": -85.8, "centre": "Nb6", "centre's_charge": 1.88, "centre's_neighbours": [{"atoms": "Nb6–O5", "group": "O(Nb), which leaves", "length_ang": 1.876, "bond_order": 0.98, "charge": -0.81, "hydrogen_bonds_accepted": 0}, {"atoms": "Nb6–O7", "group": "O", "length_ang": 1.744, "bond_order": 1.72, "charge": -0.72, "hydrogen_bonds_accepted": 1, "angle_from_the_leaving_atom": 105}, {"atoms": "Nb6–O8", "group": "OH", "length_ang": 1.931, "bond_order": 0.86, "charge": -0.83, "hydrogen_bonds_accepted": 0, "angle_from_the_leaving_atom": 115}, {"atoms": "Nb6–O9", "group": "OH", "length_ang": 1.944, "bond_order": 0.8, "charge": -0.82, "hydrogen_bonds_accepted": 1, "angle_from_the_leaving_atom": 108}, {"atoms": "Nb6–F10", "group": "FH", "length_ang": 2.753, "bond_order": 0.08, "charge": -0.57, "hydrogen_bonds_accepted": 0, "angle_from_the_leaving_atom": 75}], "other_changing_bonds": [{"atoms": "O3–H20", "length_ang": 1.371, "bond_order": 0.28}, {"atoms": "F10–H20", "length_ang": 1.034, "bond_order": 0.52}]}, {"point": "intermediate 1", "what": "an intermediate with the bond whole, and a new group other than water on the metal", "molecules": "Nb₂H₁₁O₁₀F", "free_energy_at_25_C_kJ_per_mol": {"ωB97M-V": -67.5, "PBE0-D3(BJ)": -37.1, "r²SCAN-D4": -61.1, "LC-ωPBE-D3(BJ)": -59.6, "ωB97M-V in C-PCM": -96.3}, "energy_without_thermal_terms_by_ωB97M-V_kJ_per_mol": -145.7, "centre": "Nb6", "centre's_charge": 1.85, "centre's_neighbours": [{"atoms": "Nb6–O5", "group": "O(Nb), which leaves", "length_ang": 1.902, "bond_order": 0.92, "charge": -0.77, "hydrogen_bonds_accepted": 0}, {"atoms": "Nb6–O7", "group": "OH", "length_ang": 1.989, "bond_order": 0.71, "charge": -0.84, "hydrogen_bonds_accepted": 1, "angle_from_the_leaving_atom": 98}, {"atoms": "Nb6–O8", "group": "OH₂", "length_ang": 2.29, "bond_order": 0.26, "charge": -0.71, "hydrogen_bonds_accepted": 0, "angle_from_the_leaving_atom": 162}, {"atoms": "Nb6–O9", "group": "O", "length_ang": 1.739, "bond_order": 1.8, "charge": -0.71, "hydrogen_bonds_accepted": 0, "angle_from_the_leaving_atom": 103}, {"atoms": "Nb6–F10", "group": "F", "length_ang": 1.963, "bond_order": 0.61, "charge": -0.58, "hydrogen_bonds_accepted": 0, "angle_from_the_leaving_atom": 98}, {"atoms": "Nb6–O11", "group": "OH₂", "length_ang": 2.412, "bond_order": 0.19, "charge": -0.77, "hydrogen_bonds_accepted": 0, "angle_from_the_leaving_atom": 84}]}, {"point": "saddle 2", "what": "Between the two ends of its descents, Nb6–O5 breaks.", "unstable_mode_per_cm": "82i", "that_mode_mostly_changes": ["O5–Nb6"], "free_energy_at_25_C_kJ_per_mol": {"ωB97M-V": -30.3, "PBE0-D3(BJ)": -8.5, "r²SCAN-D4": -29.8, "LC-ωPBE-D3(BJ)": -26.2, "ωB97M-V in C-PCM": -53.7}, "energy_without_thermal_terms_by_ωB97M-V_kJ_per_mol": -101.7, "centre": "Nb6", "centre's_charge": 1.9, "centre's_neighbours": [{"atoms": "Nb6–O5", "group": "O(Nb), which leaves", "length_ang": 3.098, "bond_order": 0.05, "charge": -0.69, "hydrogen_bonds_accepted": 1}, {"atoms": "Nb6–O7", "group": "O", "length_ang": 1.724, "bond_order": 1.85, "charge": -0.68, "hydrogen_bonds_accepted": 0, "angle_from_the_leaving_atom": 166}, {"atoms": "Nb6–O8", "group": "OH", "length_ang": 1.983, "bond_order": 0.71, "charge": -0.81, "hydrogen_bonds_accepted": 1, "angle_from_the_leaving_atom": 80}, {"atoms": "Nb6–O9", "group": "OH₂", "length_ang": 2.203, "bond_order": 0.34, "charge": -0.73, "hydrogen_bonds_accepted": 0, "angle_from_the_leaving_atom": 79}, {"atoms": "Nb6–F10", "group": "F", "length_ang": 1.944, "bond_order": 0.64, "charge": -0.57, "hydrogen_bonds_accepted": 0, "angle_from_the_leaving_atom": 85}, {"atoms": "Nb6–O12", "group": "OH", "length_ang": 1.938, "bond_order": 0.87, "charge": -0.82, "hydrogen_bonds_accepted": 0, "angle_from_the_leaving_atom": 62}]}, {"point": "the products' complex", "molecules": "NbH₆O₅F + NbH₅O₅", "free_energy_at_25_C_kJ_per_mol": {"ωB97M-V": -40.0, "PBE0-D3(BJ)": -19.7, "r²SCAN-D4": -39.2, "LC-ωPBE-D3(BJ)": -37.4, "ωB97M-V in C-PCM": -62.0}, "energy_without_thermal_terms_by_ωB97M-V_kJ_per_mol": -110.7, "centre": "Nb6", "centre's_charge": 1.87, "centre's_neighbours": [{"atoms": "Nb6–O5", "group": "O(Nb), which leaves", "length_ang": 4.514, "bond_order": 0, "charge": -0.71, "hydrogen_bonds_accepted": 1}, {"atoms": "Nb6–O7", "group": "O", "length_ang": 1.73, "bond_order": 1.85, "charge": -0.68, "hydrogen_bonds_accepted": 0}, {"atoms": "Nb6–O8", "group": "OH₂", "length_ang": 2.23, "bond_order": 0.32, "charge": -0.72, "hydrogen_bonds_accepted": 0}, {"atoms": "Nb6–O9", "group": "OH₂", "length_ang": 2.398, "bond_order": 0.19, "charge": -0.76, "hydrogen_bonds_accepted": 0}, {"atoms": "Nb6–F10", "group": "F", "length_ang": 1.964, "bond_order": 0.6, "charge": -0.59, "hydrogen_bonds_accepted": 0}, {"atoms": "Nb6–O11", "group": "OH", "length_ang": 1.938, "bond_order": 0.86, "charge": -0.82, "hydrogen_bonds_accepted": 0}, {"atoms": "Nb6–O12", "group": "OH", "length_ang": 1.999, "bond_order": 0.68, "charge": -0.82, "hydrogen_bonds_accepted": 1}]}], "barrier": {"at_25_C_kJ_per_mol": {"ωB97M-V": 37.2, "PBE0-D3(BJ)": 28.6, "r²SCAN-D4": 31.3, "LC-ωPBE-D3(BJ)": 33.5, "ωB97M-V in C-PCM": 42.6}, "range_over_the_methods_kJ_per_mol": 14.0, "that_range_as_percent_of_ωB97M-V's_barrier": 38, "by_ωB97M-V_it_runs": "from intermediate 1 to saddle 2", "its_parts_by_ωB97M-V_kJ_per_mol": {"energy_in_a_vacuum": 47.6, "the_continuum": -3.5, "zero_point_energy": -6.8, "thermal_enthalpy": -2.0, "minus_T_times_entropy": 2.0}, "the_same_rise_by_the_structures'_B3LYP-D4_kJ_per_mol": 31.5}, "rates": [{"celsius": 25, "barrier_by_ωB97M-V_kJ_per_mol": 37.2, "log10_of_the_rate_per_second_with_1_mol_per_L_of_etchant": {"ωB97M-V": 6.3, "PBE0-D3(BJ)": 7.8, "r²SCAN-D4": 7.3, "LC-ωPBE-D3(BJ)": 6.9, "ωB97M-V in C-PCM": 5.3}}, {"celsius": 80, "barrier_by_ωB97M-V_kJ_per_mol": 37.9, "log10_of_the_rate_per_second_with_1_mol_per_L_of_etchant": {"ωB97M-V": 7.3, "PBE0-D3(BJ)": 8.5, "r²SCAN-D4": 8.1, "LC-ωPBE-D3(BJ)": 7.8, "ωB97M-V in C-PCM": 6.5}}], "ways_into_side_wells": [{"from": "intermediate 1", "to": "an intermediate with the bond whole, and a new group other than water on the metal", "point": "saddle 3", "what": "Between the two ends of its descents, H19 moves from O12 to O13 and H24 moves from O13 to O5.", "unstable_mode_per_cm": "560i", "that_mode_mostly_changes": ["O5–H24", "O13–H24"], "free_energy_at_25_C_kJ_per_mol": {"ωB97M-V": -18.8, "PBE0-D3(BJ)": -4.9, "r²SCAN-D4": -28.4, "LC-ωPBE-D3(BJ)": -19.1, "ωB97M-V in C-PCM": -40.7}, "energy_without_thermal_terms_by_ωB97M-V_kJ_per_mol": -86.3, "centre": "Nb6", "centre's_charge": 1.85, "centre's_neighbours": [{"atoms": "Nb6–O5", "group": "O(Nb), which leaves", "length_ang": 1.99, "bond_order": 0.68, "charge": -0.85, "hydrogen_bonds_accepted": 1}, {"atoms": "Nb6–O7", "group": "OH", "length_ang": 1.94, "bond_order": 0.88, "charge": -0.81, "hydrogen_bonds_accepted": 0, "angle_from_the_leaving_atom": 98}, {"atoms": "Nb6–O8", "group": "OH₂", "length_ang": 2.217, "bond_order": 0.33, "charge": -0.73, "hydrogen_bonds_accepted": 0, "angle_from_the_leaving_atom": 81}, {"atoms": "Nb6–O9", "group": "O", "length_ang": 1.735, "bond_order": 1.82, "charge": -0.69, "hydrogen_bonds_accepted": 0, "angle_from_the_leaving_atom": 99}, {"atoms": "Nb6–F10", "group": "F", "length_ang": 1.962, "bond_order": 0.61, "charge": -0.58, "hydrogen_bonds_accepted": 0, "angle_from_the_leaving_atom": 153}, {"atoms": "Nb6–O11", "group": "OH₂", "length_ang": 2.437, "bond_order": 0.18, "charge": -0.76, "hydrogen_bonds_accepted": 0, "angle_from_the_leaving_atom": 84}], "other_changing_bonds": [{"atoms": "O5–H24", "length_ang": 1.307, "bond_order": 0.32}, {"atoms": "O12–H19", "length_ang": 1.56, "bond_order": 0.17}, {"atoms": "O13–H19", "length_ang": 1.027, "bond_order": 0.65}, {"atoms": "O13–H24", "length_ang": 1.134, "bond_order": 0.49}]}], "net_reaction": {"about": "That bond's reaction with the neutral reagent, between separate molecules in the continuum with no explicit water, each at 1 mol/L but for water, which is pure. Against eight measured equilibria, ωB97M-V's net reactions are 28 kJ/mol (109%) too favourable for the four in which HF replaces a borate's OH, and 6 (47%) off on average for the rest. Against the NBS tables (Wagman et al., J. Phys. Chem. Ref. Data 11, Suppl. 2, 1982), ωB97M-V in SMD hydrates a lone HF 14 kJ/mol (43%) too weakly, and a water 4 kJ/mol (16%) too strongly, which by itself makes the side with HF too high.", "smiles": "F + [O]=[Nb]([OH])([OH])[O][Nb](=[O])([OH])[OH] >> [O]=[Nb]([OH])([OH])[F] + [O]=[Nb]([OH])([OH])[OH]", "free_energy_at_25_C_kJ_per_mol": {"ωB97M-V": -31.3, "PBE0-D3(BJ)": -27.1, "r²SCAN-D4": -32.3, "LC-ωPBE-D3(BJ)": -31.7, "CCSD(T)": -17.0, "ωB97M-V in C-PCM": -24.3}, "energy_without_thermal_terms_by_ωB97M-V_kJ_per_mol": -19.3}, "other_saddles_or_held_points": {"about": "These are the structures' own B3LYP-D4 energies, with no thermal terms, above the reactants' complex. None is on the paths above.", "list": [{"between": ["the products' complex", "an intermediate with the bond whole, and a new group other than water on the metal"], "is_a_saddle": true, "energy_kJ_per_mol": 9.7, "changing_bonds_ang": ["O–Nb 3.16"]}, {"between": ["the products' complex", "an intermediate with the bond whole, and a new group other than water on the metal"], "is_a_saddle": false, "energy_kJ_per_mol": 25.3, "changing_bonds_ang": ["O–Nb 3.68"]}, {"between": ["an intermediate with the bond whole, and a new group other than water on the metal", "an intermediate with the bond whole, and a new group other than water on the metal"], "is_a_saddle": true, "energy_kJ_per_mol": 33.8, "changing_bonds_ang": ["O–H 1.48", "O–H 1.05", "O–H 1.07", "O–H 1.44"]}, {"between": ["the reactants' complex", "an intermediate with the bond whole, and a new group other than water on the metal"], "is_a_saddle": true, "energy_kJ_per_mol": 52.7, "changing_bonds_ang": ["Nb–F 2.76", "F–H 1.04", "O–H 1.36"]}]}, "starts_in_the_search": 30294, "series": ["MO(OH)₂–OMO(OH)₂, in which what changes is the element M", "NbO(OH)₂–ONbO(OH)₂ with each etchant"], "structures_ang": {"the separate cluster": ["O -0.742 1.540 -2.140", "Nb -0.980 1.548 -0.426", "O -2.856 1.483 -0.040", "O -0.230 3.146 0.318", "O -0.106 0.009 0.311", "Nb 1.027 -1.538 0.325", "O 2.045 -1.480 -1.072", "O -0.034 -3.133 0.275", "O 2.109 -1.538 1.907", "H -3.551 1.402 -0.714", "H 0.262 3.809 -0.194", "H -0.025 -3.774 -0.455", "H 3.079 -1.475 1.905"], "the reactants' complex": ["O 0.810 1.978 1.079", "Nb 1.286 0.314 1.326", "O 2.967 0.255 2.293", "O 0.169 -0.237 2.940", "O 0.235 -0.813 0.246", "Nb -0.730 -0.876 -1.495", "O -2.439 -0.933 -0.050", "O -2.140 -0.334 -2.742", "O 0.887 -0.247 -2.460", "F -2.098 -0.776 2.552", "O 2.589 0.208 -0.474", "O -0.949 1.539 -1.047", "O -0.699 -2.569 -1.876", "H 3.526 -0.534 2.375", "H -1.071 -0.527 2.761", "H -2.549 0.543 -2.691", "H 1.281 -0.842 -3.117", "H 0.318 0.193 3.797", "H 3.266 0.890 -0.612", "H 2.065 0.106 -1.323", "H -0.791 2.120 -1.807", "H -0.364 1.873 -0.329", "H -2.306 -0.852 0.932", "H -3.265 -0.478 -0.277"], "saddle 1": ["O 3.069 0.718 -0.578", "Nb 1.735 0.242 0.417", "O 1.332 2.025 1.298", "O 2.732 -0.618 1.857", "O 0.175 0.501 -0.786", "Nb -1.677 0.731 -0.977", "O -2.173 -0.549 -2.053", "O -2.196 2.389 -1.819", "O -2.512 0.340 0.734", "F -0.894 2.736 0.739", "O -0.119 -2.429 -2.297", "O 1.426 -1.813 -0.278", "O -0.062 -0.397 1.968", "H 1.973 2.740 1.161", "H 2.299 -1.158 2.536", "H -2.671 2.407 -2.666", "H -3.153 -0.385 0.826", "H 2.106 -2.493 -0.154", "H -0.895 -1.823 -2.261", "H 0.068 2.471 1.009", "H 0.059 -0.112 2.886", "H 0.843 -2.065 -1.065", "H -0.976 -0.136 1.722", "H -0.488 -3.322 -2.220"], "intermediate 1": ["O 0.911 1.197 3.102", "Nb 1.131 0.581 1.491", "O 0.356 -1.268 1.647", "O 2.536 1.787 0.838", "O -0.386 1.331 0.545", "Nb -1.655 1.080 -0.850", "O -0.442 0.236 -2.182", "O -3.219 0.133 -2.229", "O -1.794 2.665 -1.551", "F -3.273 1.054 0.262", "O -1.646 -1.217 -0.113", "O 2.987 -0.656 2.009", "O 1.679 -0.447 -0.655", "H 0.063 -1.529 2.534", "H 3.008 1.564 0.022", "H -4.023 -0.225 -1.816", "H 0.955 -0.254 -1.308", "H 2.853 -1.415 2.601", "H -0.912 -1.352 0.551", "H -2.903 -0.548 -2.846", "H -0.224 0.745 -2.978", "H 3.758 -0.173 2.348", "H 1.736 -1.414 -0.613", "H -1.496 -1.873 -0.810"], "saddle 2": ["O -0.388 3.002 0.807", "Nb -0.307 1.062 0.936", "O -1.294 0.865 2.618", "O 1.302 0.822 -0.239", "O -1.521 0.603 -0.231", "Nb -0.971 -1.610 -2.328", "O -0.647 -2.525 -3.753", "O -0.048 -2.376 -0.749", "O 0.912 -0.469 -2.410", "F -2.654 -2.372 -1.727", "O 0.308 -1.037 1.449", "O -1.802 0.038 -2.920", "O 1.539 1.494 2.484", "H -0.850 0.835 3.478", "H 2.195 0.768 0.132", "H 0.213 -1.623 0.631", "H 1.124 0.052 -1.553", "H 0.163 3.566 1.372", "H 2.038 0.706 2.752", "H 0.558 -3.123 -0.885", "H -0.233 -1.443 2.144", "H 0.972 0.165 -3.142", "H -1.903 0.668 -2.178", "H 1.294 1.933 3.314"], "the products' complex": ["O -1.623 3.404 -0.575", "Nb -0.910 2.118 0.695", "O -1.341 3.140 2.291", "O 0.210 1.541 -1.116", "O -2.062 0.815 0.781", "Nb 0.810 -2.488 -0.322", "O 2.367 -3.216 -0.125", "O 0.775 -1.253 1.535", "O -1.331 -1.446 -0.610", "F -0.238 -3.575 0.935", "O 0.166 -3.354 -1.932", "O 1.401 -0.739 -1.088", "O 0.762 1.365 1.448", "H -0.872 3.962 2.507", "H 0.678 0.636 -1.121", "H 0.784 -0.246 1.504", "H -1.559 -1.220 -1.525", "H -1.587 -0.659 -0.073", "H 0.710 -4.015 -2.388", "H 0.173 -1.520 2.246", "H -1.058 4.005 -1.087", "H -0.238 1.654 -1.969", "H 2.356 -0.593 -1.161", "H 1.629 1.685 1.152"], "saddle 3": ["O -0.390 1.559 1.832", "Nb 0.360 1.640 0.253", "O -1.069 1.671 -1.161", "O 0.615 3.555 0.050", "O 0.462 -0.329 -0.271", "Nb -0.651 -1.976 -0.174", "O 0.245 -2.826 1.322", "O -2.007 -0.698 -1.374", "O 0.076 -2.883 -1.462", "F -2.357 -2.929 -0.005", "O -1.757 -0.818 1.663", "O 2.379 1.427 0.382", "O 2.759 -0.651 -0.952", "H -1.617 2.464 -1.256", "H 1.010 3.972 -0.731", "H -2.958 -0.765 -1.194", "H -2.703 -0.641 1.540", "H 0.026 -2.528 2.220", "H 2.935 0.210 -0.419", "H 2.912 2.236 0.408", "H -1.347 0.056 1.865", "H -1.752 0.288 -1.350", "H 3.177 -1.388 -0.474", "H 1.650 -0.646 -0.713"]}, "run_times": ["search by a learned potential (OrbMol-v2) plus a model of solvation, 3 runs (24 atoms): 557 to 757 s each on 32 vCPUs (AMD EPYC).", "convergence of saddles, with the descents to their ends, by B3LYP-D4 in C-PCM water, in PySCF, 16 runs (24 atoms): 380 to 2,120 s each on 8 vCPUs (AMD EPYC, Intel Xeon).", "relaxation of the lowest candidates by B3LYP-D4 in C-PCM water, in PySCF, 12 runs (13 to 24 atoms): 221 to 781 s each on 8 vCPUs (AMD EPYC, Intel Xeon).", "search by a learned potential (OrbMol-v2) plus a model of solvation, 5 runs (11 to 24 atoms): 95 to 1,346 s each on 16 vCPUs (AMD EPYC, Intel Xeon).", "vibrations by B3LYP-D4 in C-PCM water, in PySCF, 9 runs (13 to 24 atoms): 224 to 1,958 s each on 16 vCPUs (AMD EPYC, Intel Xeon).", "def2-TZVPD single points in PySCF, in four functionals in SMD water, and in ωB97M-V also in C-PCM and a vacuum, 15 runs (24 atoms): 772 to 1,093 s each on 8 vCPUs (AMD EPYC, Intel Xeon).", "relaxation of the lowest candidates by B3LYP-D4 in C-PCM water, in PySCF, 8 runs (2 to 11 atoms): 12 to 117 s each on 4 vCPUs (AMD EPYC, Intel Xeon).", "vibrations by B3LYP-D4 in C-PCM water, in PySCF, 5 runs (2 to 11 atoms): 7 to 127 s each on 4 vCPUs (AMD EPYC, Intel Xeon).", "def2-TZVPD single points in PySCF, in four functionals in SMD water, and in ωB97M-V also in C-PCM and a vacuum, 6 runs (2 to 13 atoms): 11 to 470 s each on 4 vCPUs (AMD EPYC, Intel Xeon).", "search by a learned potential (OrbMol-v2) plus a model of solvation, 3 runs (2 to 8 atoms): 11 to 244 s each on 4 vCPUs (AMD EPYC, Intel Xeon)."]}